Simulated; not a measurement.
{"formula": "Na3U2TaN6", "space_group": "C2/m", "property": "orbital make-up of the electronic states", "method": {"name": "r²SCAN, with Löwdin's projections of the states", "program": "our DFT code", "known_error": "In our tests on 61 crystals, our DFT code and VASP agreed within 0.05 eV on a centre and 1 point on a share nine times in ten, but another choice of orbitals often changes a share by 10 to 60% of itself, and typically moves a centre by 0.1 eV, or by 0.3 for an early metal's d and 0.7 for a metal's p."}, "notes": ["Our DFT code projects the states on free atoms' orbitals, made orthogonal by Löwdin's method, and our own script averages over energy, so counts and shares are approximate.", "A shell's centre is the mean energy of the middle 80% of its filled states, over all its element's atoms, and its marks are the means around their 10% and 90% points. Its count includes its share of the bonds, so a formally empty shell has one too.", "What a shell has below the lowest energy that is counted, as in the 2s bands of N, O and F, is left out, so its count can be short.", "Energies are from the valence-band top, and states are counted down to −12 eV. A shell may have gaps between its marks, so its centre is a mean and needn't be a level. Weight in a distant band can pull a mark far out, and the centre too.", "In reality the 5f states of U are much changed by spin–orbit coupling and by correlation, which are left out, so their figures are only a rough guide.", "The shares of the highest filled and the lowest empty state are means over any states that are degenerate with them. Those within 0.3 eV can differ, since a flatter band nearby can outweigh that state.", "The rest of the states lies in shells that aren't named, such as most elements' outer s, or in no orbital, as between the atoms. Most metals' empty p shells aren't projected on, so their neighbours' counts and shares take in part of that weight.", "The d shell of U is wide enough to take in part of the neighbours' states, so its weight in the filled states can be too high.", "These states are calculated without spin–orbit coupling, which would split Ta 5d.", "The remaining notes are on the crystal's structure and ground state.", "A partly filled 5f shell has several states in r²SCAN, and a calculation can end in one that is up to 0.1 eV per atom above the lowest, with another gap and another ranking of the magnetic orders. In our tests against measurement, r²SCAN bound U₂N₃ too strongly, by 0.12 to 0.15 eV per atom, though it had UN's formation energy right.", "The ground state's moments on uranium are the spins alone, without the orbital moments that spin–orbit coupling brings. The real moments on uranium, and their order, may be quite different, or they may vanish.", "r²SCAN puts the filled 5f levels of uranium too high and the empty ones too low, so the real gap may be much wider than r²SCAN's.", "r²SCAN can choose the wrong magnetic order, or give one to a crystal that really has none."], "structure": {"cell": {"a": 5.838, "b": 10.119, "c": 5.974, "beta": 108.85}, "sites": [["Na", "2a", 0, 0, 0], ["Na", "4g", 0, 0.3396, 0], ["U", "4h", 0, 0.1668, 0.5], ["Ta", "2d", 0, 0.5, 0.5], ["N", "4i", 0.2436, 0, 0.6877], ["N", "8j", 0.2213, 0.341, 0.6883]], "relaxed_in": "r²SCAN", "starting_structure": "a calculated one from the Alexandria database"}, "values": {"filled_shells": {"U 6d": {"electrons_per_atom": 1.8, "centre_eV": -3.94, "lower_mark_eV": -5.2, "upper_mark_eV": -2.2}, "U 5f": {"electrons_per_atom": 2.7, "centre_eV": -1.53, "lower_mark_eV": -3.6, "upper_mark_eV": 0.0}, "Ta 5d": {"electrons_per_atom": 2.6, "centre_eV": -4.0, "lower_mark_eV": -4.9, "upper_mark_eV": -2.3}, "N 2p": {"electrons_per_atom": 4.0, "centre_eV": -3.11, "lower_mark_eV": -4.8, "upper_mark_eV": -1.5}}, "shares_within_0.3_eV_of_the_valence_band_top_percent": {"U 5f": 95, "N 2p": 3, "the rest": 1}, "shares_within_0.3_eV_of_the_conduction_band_bottom_percent": {"U 5f": 56, "Ta 5d": 29, "U 6d": 9, "N 2p": 3, "the rest": 3}, "shares_of_the_highest_filled_state_percent": {"U 5f": 95, "N 2p": 4, "the rest": 1}, "shares_of_the_lowest_empty_state_percent": {"U 5f": 50, "Ta 5d": 35, "U 6d": 12, "N 2p": 1, "the rest": 2}}, "ground_state": {"method": "r²SCAN", "program": "our DFT code", "energy_above_hull_meV_per_atom": 10, "magnetic_order": "antiferromagnetic"}, "run_times": {"this_property": ["Our DFT code, r²SCAN single point with density of states (12 atoms, 180 k-points, 1,440-point k-mesh for the density of states, spin-polarised): 3.0 min on 16 vCPUs (Intel Xeon)."]}}